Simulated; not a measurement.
{"formula": "SnGe2Te3", "space_group": "Immm", "property": "optical response and colour of a metal", "method": {"name": "r²SCAN+rVV10", "program": "dft", "known_error": "In our tests on 21 metals, its reflectance near 633 nm missed the measured one by 4 percentage points in the median, but by 19 to 28 in copper, TiN and AuAl₂, and in an earlier test by 38 in VN."}, "notes": ["The spectrum is that of independent particles, without local fields or spin–orbit coupling. The free electrons' damping isn't calculated, but taken as 0.1 eV. The transitions between bands are smeared by 0.1 eV, and their lifetimes, which would smooth peaks and dips, are left out.", "A reflectance is a flat surface's at normal incidence, and the colour is that of its mirror reflection in daylight. They and ε are means over polarisations. The film is free-standing and has that mean ε, and the sunlight is AM1.5G. The sphere is far smaller than the wavelength, and a value for a range is a mean over photon energy. The dip is the lowest clear local minimum from 390 to 750 nm, and its place is only rough."], "caution": "Some of these results are doubtful; see the notes after them.", "values": {"unscreened_plasma_energy_of_free_electrons_eV": null, "polarisation_of_plasmon_and_onset": "none, as they are those of the mean ε", "lowest_plasmon_eV": null, "interband_onset_eV": null, "reflectance_percent": {"450 nm": 80, "550 nm": 75, "633 nm": 79, "650 nm": 80}, "permittivity_at_633_nm": {"ε1": -31, "ε2": 38}, "dip_in_reflectance": {"wavelength_nm": 570, "reflectance_percent": 75}, "interband_ε2": {"0.5 eV": 28, "0.75 eV": 56, "1 eV": 71, "1.25 eV": 80, "1.5 eV": 125, "2 eV": 37, "3 eV": 11, "5 eV": 1.6}, "plasmonic_quality_−ε1/ε2_at_633_nm": 0.82, "colour_CIELAB": {"L*": 90, "a*": 1, "b*": -3, "C*": 3}, "sunlight_absorbed_by_an_opaque_piece_percent": 25, "daylight_through_a_10_nm_film_percent": 9, "width_of_hyperbolic_range_eV": 0.0, "absorption_of_a_small_sphere_in_water_um2_per_um3": {"400 to 700 nm": 6.2, "700 to 1350 nm": 1.2}, "mean_interband_ε2_from_800_to_2500_nm": 73}, "structure": {"cell": {"a": 4.287, "b": 6.089, "c": 12.898}, "sites": [["Sn", "2a", 0, 0, 0], ["Ge", "4i", 0, 0, 0.3347], ["Te", "2d", 0.5, 0, 0.5], ["Te", "4j", 0.5, 0, 0.1762]], "relaxed_in": "r²SCAN+rVV10", "starting_structure": "a calculated one from the Alexandria database"}, "ground_state": {"method": "r²SCAN+rVV10", "program": "dft", "energy_above_hull_meV_per_atom": 47, "magnetic_order": "none"}, "notes_on_the_results": {"notes": ["In this method it is a semimetal, whose few free carriers depend on how the Fermi level is smeared. Their plasma energy comes out about 0.2 eV, which is too rough to count as a value, and the plasmon gets none either.", "Up to 8 eV, the mean ε₂ of the transitions between bands has local peaks of 126 at 1.5 eV and 6.3 at 6.7 eV. It is already over 1 at 0.3 eV, the lowest energy that is looked at, so no onset is given.", "At 633 nm, depending on the polarisation, it reflects 80% along a, 77% along b and 79% along c, a contrast of 2 points by the unrounded values.", "Between 0.5 and 5 eV, a small sphere of it in water absorbs with its most prominent peak at 4.99 eV, where its cross-section for each volume is 319 μm² per μm³ and ε is −3.3 + 1.6i. The sphere's plasmon needs ε₁ near −3.5 and a small ε₂.", "From 6.53 eV to 6.59 eV, ε₁ is negative for one polarisation and positive for another. But to count as hyperbolic it has to be larger in size than ε₂ in both, and no such range is 0.05 eV wide. Within that stretch it comes nearest at 6.56 eV, where ε is 0.19 + 6.1i along a, −0.30 + 6.6i along b and 0.31 + 6.3i along c.", "The remaining notes are on the crystal's structure and ground state.", "Another structure of this formula, one from OQMD in space group P-3m1, lies 7 meV per atom below the crystal.", "The ground state's bands, in r²SCAN+rVV10, touch or overlap only slightly, and that functional can close a real gap."]}, "run_times": {"this_property": ["r²SCAN+rVV10 single point with independent-particle optics (6 atoms, 192 k-points, 96-point k-mesh for the optics, 92 bands, k·p interpolation between the k-points): 69 s on 4 vCPUs (AMD EPYC)."]}}